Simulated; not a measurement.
{"formula": "Ca5As4", "space_group": "Cmce", "property": "band gap", "method": {"name": "HSE06, without phonons or spin–orbit coupling, but for the values that name the coupling", "program": "dft"}, "notes": ["HSE06's band edges were sought on its k-mesh, at points where the ground state's bands lie at or near their edges, and where its own levels pointed to a narrower gap. So a place that symmetry doesn't fix is usually taken from those bands, and is only rough.", "Coordinates of k are in the reciprocal axes of the conventional cell."], "structure": {"cell": {"a": 15.214, "b": 7.676, "c": 7.705}, "sites": [["Ca", "4a", 0, 0, 0], ["Ca", "16g", 0.1469, 0.1686, 0.3364], ["As", "8d", 0.1971, 0, 0], ["As", "8f", 0, 0.1155, 0.6155]], "relaxed_in": "r²SCAN+rVV10", "starting_structure": "a calculated one from the Open Quantum Materials Database"}, "values": {"band_gap_eV": 0.8, "gap_type": "indirect", "valence_top_at": "zone-boundary point k = (1, 0, 0)", "conduction_bottom_at": "near k = (0, 0, 0.48)", "least_direct_gap_eV": 1.26, "least_direct_gap_at": "near k = (0, 0.4, 0.07)", "band_gap_with_spin_orbit_eV": 0.79}, "ground_state": {"method": "r²SCAN+rVV10", "program": "dft", "energy_above_hull_meV_per_atom": 0, "band_gap_eV": 0.45, "magnetic_order": "none"}, "notes_on_the_results": {"notes": ["The gap with spin–orbit coupling is HSE06's, less the 0.01 eV that the coupling takes from the gap in r²SCAN on this structure."], "on_the_method": {"known_error": "In our tests on 27 semiconductors to which it gave under 1 eV, HSE06 missed the measured gap by 0.2 eV on average."}}, "run_times": {"this_property": ["HSE06 single point with band energies (18 atoms, 36 k-points, bands at 6 k-points): 69 s on 16 vCPUs (AMD EPYC).", "r²SCAN single point, 2 runs (18 atoms): 11 s (3×3×3 k-mesh) and 23 s (90 k-points) on 4 vCPUs (AMD EPYC).", "r²SCAN single point with band energies, 3 runs (18 atoms, 48 k-points): from 14 s (bands at 33 k-points) to 21 s (bands at 78 k-points) on 16 vCPUs (AMD EPYC), summing to 52 s.", "r²SCAN single point with band energies, 2 runs (18 atoms, 48 k-points): 21 s (bands at 7 k-points) and 24 s (bands at 12 k-points) on 4 vCPUs (AMD EPYC).", "r²SCAN+SOC single point with band energies (18 atoms, 36 k-points, with a search for the band edges over many further k-points): 30 s on 16 vCPUs (AMD EPYC).", "Together these used 46 vCPU-minutes.", "Of these, the runs added for a study of the band edges with spin–orbit coupling (methods run: r²SCAN, r²SCAN+SOC) used 27 vCPU-minutes.", "A calculation may also rest on runs that weren't added for it."]}}